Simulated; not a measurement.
{"formula": "Cu2CrS4", "space_group": "I-42m", "property": "second-order optical susceptibility", "method": {"name": "r²SCAN perturbation theory to third order, for the electrons at low frequency with the ions held, on the structure from r²SCAN+rVV10", "program": "The DFT code, with our own scripts for the figures over directions", "known_error": "In our tests on CdTe, ZnGeP₂, GaAs and ZnO, whose gaps in r²SCAN are under 1.5 eV, the largest entries were 1.2, 1.2, 1.35 and 3.2 times those measured with infrared light (ZnO's by Zu et al., arXiv:2304.14532), and a smaller entry was far rougher."}, "notes": ["The response has local fields but no excitons, and keeps r²SCAN's own gap, which is about 0.6 eV on its k-mesh, though a mesh can miss the band edges.", "d is half of χ⁽²⁾, in Voigt's notation with x, y and z along a, b and c. Symmetry, and Kleinman's at low frequency, gives the entries that aren't listed, and all change sign in the inverted crystal.", "A powder's d is Kurtz and Perry's root mean square over orientations, which ignores phase matching. The largest d is a size, without its sign.", "Copper's filled 3d levels lie too high in r²SCAN, which often makes the gap far too narrow, so the electrons' response may be several times too large.", "A direction in square brackets is a lattice vector's.", "The remaining notes are on the crystal's structure and ground state.", "r²SCAN+rVV10 puts Cu's and Ag's filled d levels too high, so such a compound's gap is typically 0.6 to 1.1 eV too narrow, and can close."], "values": {"powder_d_pm_per_V": 88.5, "largest_d_with_pump_and_harmonic_polarised_alike_pm_per_V": 121, "light_polarised_for_that_d": "along [221]", "d_pm_per_V": {"d14": 105}, "refractive_indices_for_light_polarised": {"across c": 3.164, "along c": 2.629}, "miller_ratio_pm_per_V": 0.174}, "structure": {"cell": {"a": 5.217, "c": 9.947}, "sites": [["Cu", "4c", 0, 0.5, 0], ["Cr", "2a", 0, 0, 0], ["S", "8i", 0.2299, 0.2299, 0.1286]], "relaxed_in": "r²SCAN+rVV10", "starting_structure": "a guess, made by putting other elements into another crystal's structure, and relaxing or resizing it with learned potentials"}, "ground_state": {"method": "r²SCAN+rVV10", "program": "dft", "energy_above_hull_meV_per_atom": 146, "magnetic_order": "none"}, "notes_on_the_results": {"notes": ["Miller's ratio is the powder's d over the cube of the mean linear susceptibility. The run bounds its own numerical error at 0.27 pm/V in an entry of d."]}, "run_times": {"this_property": ["r²SCAN DFPT Raman tensors and χ⁽²⁾ with their ground state (7 atoms, 5×5×5 k-mesh, 7×7×7 k-mesh for the density and further k-points of its own for the field's response): 50 s on 16 vCPUs (AMD EPYC)."]}}